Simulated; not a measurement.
{"formula": "Pt2PTe2", "space_group": "P6_3/mmc", "property": "optical response and colour of a metal", "method": {"name": "r²SCAN+rVV10", "program": "dft", "known_error": "In our tests on 21 metals, its reflectance near 633 nm missed the measured one by 4 percentage points in the median, but by 19 to 28 in copper, TiN and AuAl₂, and in an earlier test by 38 in VN."}, "notes": ["The spectrum is that of independent particles, without local fields or spin–orbit coupling. The free electrons' damping isn't calculated, but taken as 0.1 eV. The transitions between bands are smeared by 0.1 eV, and their lifetimes, which would smooth peaks and dips, are left out.", "A reflectance is a flat surface's at normal incidence, and the colour is that of its mirror reflection in daylight. They and ε are means over polarisations. The film is free-standing and has that mean ε, and the sunlight is AM1.5G. The sphere is far smaller than the wavelength, and a value for a range is a mean over photon energy.", "Local fields would change ε most for light polarised perpendicular to its layers.", "The lowest plasmon is taken as the first energy at which ε₁ rises through zero with an ε₂ under 2, or under 5 if that zero is sharp. The strongest peak of energy loss can lie far higher. Over 8 eV ε₁ often grazes zero, so the plasmon can be many eV wide, and another zero could have counted. Its energy hasn't been tested against measurement."], "values": {"unscreened_plasma_energy_of_free_electrons_eV": 4.19, "polarisation_of_plasmon_and_onset": "none, as they are those of the mean ε", "lowest_plasmon_eV": 19.19, "interband_onset_eV": null, "reflectance_percent": {"450 nm": 56, "550 nm": 58, "633 nm": 59, "650 nm": 59}, "permittivity_at_633_nm": {"ε1": -3.6, "ε2": 23}, "interband_ε2": {"0.5 eV": 90, "0.75 eV": 78, "1 eV": 39, "1.25 eV": 24, "1.5 eV": 21, "2 eV": 23, "3 eV": 11, "5 eV": 6.2}, "plasmonic_quality_−ε1/ε2_at_633_nm": 0.15, "colour_CIELAB": {"L*": 81, "a*": 0, "b*": 3, "C*": 3}, "sunlight_absorbed_by_an_opaque_piece_percent": 37, "daylight_through_a_10_nm_film_percent": 22, "width_of_hyperbolic_range_eV": 0.0, "absorption_of_a_small_sphere_in_water_um2_per_um3": {"400 to 700 nm": 17, "700 to 1350 nm": 5.2}, "mean_interband_ε2_from_800_to_2500_nm": 48}, "structure": {"cell": {"a": 3.889, "c": 16.298}, "sites": [["P", "2c", "1/3", "2/3", 0.25], ["Pt", "4e", 0, 0, 0.1674], ["Te", "4f", "1/3", "2/3", 0.5828]], "relaxed_in": "r²SCAN+rVV10", "starting_structure": "a guess, made by putting other elements into a structure that a learned potential had relaxed, and scaling its cell"}, "ground_state": {"method": "r²SCAN+rVV10", "program": "dft", "energy_above_hull_meV_per_atom": 246, "magnetic_order": "none"}, "notes_on_the_results": {"notes": ["The mean ε₁ first rises through zero at 5.06 eV, but with an ε₂ of 6.2 that is too damped to count as a plasmon. The lowest zero that is sharp, or has little loss, is the plasmon at 19.19 eV.", "Up to 8 eV, the mean ε₂ of the transitions between bands has a local peak of 8.0 at 5.7 eV. It is already over 1 at 0.3 eV, the lowest energy that is looked at, so no onset is given. A clear window, in which it stays under 1 just above the plasmon, is looked for only where the plasmon lies under 5 eV.", "Between 0.5 and 5 eV, a small sphere of it in water absorbs with its most prominent peak at 4.95 eV, where its cross-section for each volume is 67 μm² per μm³ and ε is −0.59 + 6.5i for the polarisation that absorbs most. The sphere's plasmon needs ε₁ near −3.5 and a small ε₂.", "From 4.24 eV to 4.65 eV, ε₁ is negative for one polarisation and positive for another, and that is the widest of several such stretches. But to count as hyperbolic it has to be larger in size than ε₂ in both, and no such range is 0.05 eV wide. Within that stretch it comes nearest at 4.36 eV, where ε is −1.1 + 8.1i across c and 0.40 + 7.3i along c."]}, "run_times": {"this_property": ["r²SCAN+rVV10 single point with independent-particle optics (10 atoms, 363 k-points, 156 bands, k·p interpolation between the k-points): 91 s on 4 vCPUs (AMD EPYC)."]}}